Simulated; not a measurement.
{"formula": "Ca4Sb6O19", "space_group": "I23", "property": "electric field gradients and quadrupole couplings", "method": {"name": "r²SCAN", "program": "dft", "known_error": "In our tests on 74 crystals, 83 quadrupole couplings of various elements lay typically 10% from the measured ones, and within 25% four times in five, though small ones can be far off."}, "notes": ["The gradients are for atoms at rest. Vzz is the tensor's principal value of largest size. A coupling is the size of eQVzz/h, for the isotope's tabulated quadrupole moment Q (Stone, IAEA, INDC(NDS)-0833, 2021). A site's number counts its element's sites in the structure's order.", "Spin–orbit coupling is left out, which can move the gradients at and beside Sb. In our tests it moved some heavy elements' by next to nothing, and Bi's in Bi₂Se₃ by over half.", "The remaining notes are on the crystal's structure and ground state.", "The gap in r²SCAN is typically 20 to 30% too narrow, by our tests."], "caution": "Some of these results are doubtful; see the notes after them.", "structure": {"cell": {"a": 9.244}, "sites": [["Ca", "8c", 0.1408, 0.1408, 0.1408], ["Sb", "12e", 0.1647, 0.5, 0], ["O", "2a", 0, 0, 0], ["O", "12d", 0.3581, 0, 0], ["O", "24f", 0.0114, 0.2863, 0.3273]], "relaxed_in": "r²SCAN", "starting_structure": "a calculated one from the Alexandria database"}, "values": {"sites": {"Ca": {"Vzz_1e21_V_per_m2": -2.38, "asymmetry": 0.0, "isotope": "43Ca", "quadrupole_coupling_size_MHz": 2.35, "highest_NQR_line_MHz": 0.503}, "Sb": {"Vzz_1e21_V_per_m2": -2.56, "asymmetry": 0.23, "Vzz_axis": "at 36° to its shortest bond (to O)", "isotope": "121Sb", "quadrupole_coupling_size_MHz": 33.6, "highest_NQR_line_MHz": 9.97}, "O1": {"Vzz_1e21_V_per_m2": 0.0}, "O2": {"Vzz_1e21_V_per_m2": -8.62, "asymmetry": 0.49, "isotope": "17O", "quadrupole_coupling_size_MHz": 5.33, "highest_NQR_line_MHz": 1.53}, "O3": {"Vzz_1e21_V_per_m2": -10.5, "asymmetry": 0.83, "isotope": "17O", "quadrupole_coupling_size_MHz": 6.5, "highest_NQR_line_MHz": 1.77}}}, "ground_state": {"method": "r²SCAN", "program": "dft", "energy_above_hull_meV_per_atom": 73, "magnetic_order": "none"}, "notes_on_the_results": {"notes": ["By Löwdin's projections, Sb's p orbital along the axis of Vzz holds 0.59 electrons, and the two across it 0.59 each on average. These counts move charge from anions to cations, so they compare only between sites with like neighbours, and to about 0.03 electron. In our tests an imbalance of under 0.2 electron followed the gradient poorly.", "Where the asymmetry is near 1, Vzz's sign and axis say little."]}, "run_times": {"this_property": ["r²SCAN single point with electric field gradients (29 atoms, 5×5×5 k-mesh): 24 s on 4 vCPUs (AMD EPYC).", "r²SCAN single point (29 atoms, 5×5×5 k-mesh): 39 s on 4 vCPUs (AMD EPYC).", "Together these used 4.2 vCPU-minutes."]}}